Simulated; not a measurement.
{"formula": "LiSn(CO3)(PO4)", "space_group": "P2_1/m", "property": "effective masses", "method": {"name": "r²SCAN without spin–orbit coupling or phonons, as the bare bands' conductivity masses, averaged over each edge's carriers at 300 K", "program": "The DFT code and BoltzTraP2 26.3.1", "known_error": "We have no test on bands as narrow as its holes', whose masses depend strongly on the functional, and whose real carriers often hop as small polarons, while in our tests the electrons' masses of 12 semiconductors were 8% off HSE06's."}, "notes": ["A carrier's mass is the harmonic mean over directions.", "The distance to the next band is the least at one k-point, among the states within 0.1 eV of the edge.", "Values are capped at 50 mₑ. A heavier mass is only rough, and the interpolation's noise can make it far too light.", "Coordinates of k are in the reciprocal axes of the conventional cell.", "The remaining notes are on the crystal's structure and ground state.", "The gap in r²SCAN is typically 20 to 30% too narrow, by our tests."], "caution": "The crystal's structure or ground state is in some doubt; see the notes after the results.", "values": {"electron_mass_mₑ": 0.75, "electron_masses_by_direction_mₑ": {"along b": 0.51, "at 2° from [10−1]": 0.92, "at 28° from [101]": 1.0}, "electron_density_of_states_mass_mₑ": 0.76, "effective_density_of_conduction_states_at_300_K_per_cm3": 1.7e+19, "conduction_bottom_at": "Γ", "distance_to_the_next_conduction_band_eV": 0.84, "hole_mass_mₑ": 14, "hole_masses_by_direction_mₑ": {"at 9° from [10−1]": 8.6, "at 20° from [101]": 12, "along b": "over 50"}, "hole_density_of_states_mass_mₑ": 20, "effective_density_of_valence_states_at_300_K_per_cm3": 2.2e+21, "valence_top_at": "zone-boundary point k = (0.5, 0.5, 0)", "distance_to_the_next_valence_band_eV": 0.0}, "structure": {"cell": {"a": 5.012, "b": 6.457, "c": 8.599, "beta": 95.2}, "sites": [["Li", "2e", 0.1554, 0.25, 0.1025], ["Sn", "2e", 0.7805, 0.25, 0.6769], ["C", "2e", 0.6169, 0.25, 0.9466], ["P", "2e", 0.2577, 0.25, 0.4162], ["O", "2e", 0.1078, 0.25, 0.5614], ["O", "2e", 0.4641, 0.25, 0.8149], ["O", "2e", 0.5585, 0.25, 0.4685], ["O", "2e", 0.5327, 0.25, 0.0763], ["O", "2e", 0.8785, 0.25, 0.9238], ["O", "4f", 0.1848, 0.0654, 0.3067]], "relaxed_in": "r²SCAN", "starting_structure": "a calculated one from the Materials Project"}, "ground_state": {"method": "r²SCAN", "program": "dft", "energy_above_hull_meV_per_atom": 48, "magnetic_order": "none"}, "notes_on_the_results": {"notes": ["Holes, whose edge lies at the zone-boundary point k = (0.5, 0.5, 0): 8.57 mₑ at 9° from [10−1], 12.3 at 20° from [101] and 73 along b, with a harmonic mean of 14.2. Their density-of-states mass, with all bands and valleys, is 19.9 mₑ. Two bands meet at the edge, to within 5 meV.", "The remaining notes are on the crystal's structure and ground state.", "The crystal's relaxation moved far from the starting structure.", "Learned potentials relaxed some other structures of this formula and put them higher, and DFT didn't calculate them, so one may still be lower."]}, "run_times": {"this_property": ["r²SCAN single point with band energies, 5 runs (22 atoms, 36 k-points): from 11 s (bands at 63 k-points) to 40 s (bands at 243 k-points) on 16 vCPUs (Intel Xeon), summing to 2.1 min.", "BoltzTraP2, band interpolation and Boltzmann transport (22 atoms, 4 bands, 564 irreducible k-points): 6 s on 4 vCPUs (AMD EPYC).", "Together these used 34 vCPU-minutes."]}}